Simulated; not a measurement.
{"formula": "CaMnSi2O6", "space_group": "C2/c", "property": "lattice thermal conductivity", "of": {"temperature_K": 600}, "method": {"name": "the phonons' Boltzmann equation with three-phonon, four-phonon and isotope scattering but none by spins, and wave-like tunnelling between branches, on forces from r²SCAN+U", "program": "The DFT code, phono3py 4.13 and FourPhonon 1.3, with our own scripts for the force constants", "known_error": "In our test of r²SCAN near 300 K on 44 crystals that are bonded in three dimensions, it lay typically 13% above single crystals' measured values and 50% above polycrystals', and one in ten was off by a factor of 2. None of those was a metal or a magnet, or held hydrogen."}, "notes": ["The conductivity is a mean over directions, for the perfect lattice as it is at 0 K, whether or not that survives to this temperature.", "The force constants were fitted to the forces in 70 randomly displaced supercells, with Born charges found by perturbation theory with PBEsol+U, on the crystal as relaxed in that, with a U of 3.9 eV on Mn.", "The forces are those of the antiferromagnetic state that was calculated, at 0 K. Heat that the spins carry is left out, and so is their scattering of phonons. That scattering would lower the lattice's part, above all where the spins are disordered. In our test at 300 K, MnF₂, MnO and MnTe, and NiO and Fe₂O₃ with a U, came out at 0.7 to 1.4 times their measured conductivities, but Cr₂O₃ at 3.4 times.", "The strongest bonds set the cubic forces' share, which says little of a loosely held atom.", "The carriers' medians are weighted by the heat that each mode carries, and that of the free path needn't be the product of the other two. These medians follow whichever modes still carry the heat, so more scattering can raise them.", "The carriers' speed along a direction is only its part that way, and the figures that name no direction are of the mean.", "Branches are counted from the lowest at each wavevector.", "The phonons' mesh has 350 wavevectors, and a listed mode's share of the heat is that of all its equivalent wavevectors together. The modes nearest Γ also stand for the longer waves that the mesh misses, so their shares, and those of the lowest frequencies, depend on the mesh. The four-phonon rates are sampled at random, so the lifetime and share of a mode that is scattered mostly that way can be far off.", "Tunnelling between branches is in the conductivity, and is left out of the shares of the heat and of the medians.", "The grains' walls are taken to scatter every phonon. The values by axis within one grain have the bulk crystal's tunnelling.", "An element's sites are numbered in the order in which the structure lists them.", "The heat capacity and the diffusivity too are the vibrations' alone.", "Wavevectors q are in the reciprocal axes of the conventional cell.", "The remaining notes are on the crystal's structure and ground state.", "In our tests on oxides of divalent Mn or Ni, the gap in r²SCAN with a U was mostly too narrow, by up to 1.8 eV.", "r²SCAN+U can choose the wrong magnetic order, or give one to a crystal that really has none."], "values": {"conductivity_W_per_m_K": 3.1, "conductivity_by_axis_W_per_m_K": {"a": 2.5, "b": 2.2, "c": 4.5}, "isotopically_pure_conductivity_W_per_m_K": 3.1, "conductivity_in_100_nm_grains_W_per_m_K": 2.8, "conductivity_by_axis_within_one_100_nm_grain_W_per_m_K": {"a": 2.2, "b": 2.0, "c": 4.3}, "frequency_below_which_heat_is_carried_in_100_nm_grains_cm-1": {"50%": 125, "90%": 524}, "percent_of_heat_by_the_lowest_three_branches_in_100_nm_grains": 47, "lattice_thermal_diffusivity_mm2_per_s": 0.98, "isochoric_heat_capacity_MJ_per_m3_K": 3.16, "heat_carriers": {"median_free_path_nm": 3.7, "median_speed_km_per_s": 3.5, "median_lifetime_ps": 1.3, "percent_of_heat_capacity_that_carries_half_the_heat": 1.7}, "heat_carriers_along_the_best_direction": {"median_speed_km_per_s": 2.7, "median_lifetime_ps": 0.7, "percent_of_heat_capacity_that_carries_half_the_heat": 2.5}, "heat_carriers_along_the_worst_direction": {"median_speed_km_per_s": 2.5, "median_lifetime_ps": 2.6, "percent_of_heat_capacity_that_carries_half_the_heat": 0.29}, "frequency_below_which_heat_is_carried_cm-1": {"50%": 98, "90%": 491}, "percent_of_heat_by_frequency_cm-1": {"0 to 100": 50, "100 to 200": 20, "200 to 300": 12, "300 to 400": 3, "400 to 500": 5, "500 to 600": 2, "600 to 700": 2, "700 to 800": 0, "800 to 900": 1, "over 900": 5}, "percent_of_heat_by_branch": {"1": 18, "2": 18, "3": 17, "4": 2, "5": 2, "6": 1, "7 to 60": 41}, "modes_that_carry_the_most_heat": [{"branch": 3, "at": "q = (1/5, 0, 0)", "equivalent_wavevectors": 2, "frequency_cm-1": 53, "speed_km_per_s": 7.5, "lifetime_ps": 12, "percent_of_heat": 4.6}, {"branch": 1, "at": "q = (1/5, 1/5, 0)", "equivalent_wavevectors": 4, "frequency_cm-1": 36, "speed_km_per_s": 3.5, "lifetime_ps": 17, "percent_of_heat": 2.7}, {"branch": 2, "at": "q = (0, 1/5, 0)", "equivalent_wavevectors": 2, "frequency_cm-1": 32, "speed_km_per_s": 4.2, "lifetime_ps": 20, "percent_of_heat": 2.7}, {"branch": 3, "at": "q = (0, 1/5, 0)", "equivalent_wavevectors": 2, "frequency_cm-1": 48, "speed_km_per_s": 6.4, "lifetime_ps": 7.9, "percent_of_heat": 2.5}, {"branch": 3, "at": "q = (0, 0, 1/7)", "equivalent_wavevectors": 2, "frequency_cm-1": 76, "speed_km_per_s": 7.7, "lifetime_ps": 4.1, "percent_of_heat": 2.4}, {"branch": 2, "at": "q = (0, 0, 1/7)", "equivalent_wavevectors": 2, "frequency_cm-1": 40, "speed_km_per_s": 4.1, "lifetime_ps": 11, "percent_of_heat": 1.8}, {"branch": 1, "at": "q = (1/5, 0, 0)", "equivalent_wavevectors": 2, "frequency_cm-1": 27, "speed_km_per_s": 4.9, "lifetime_ps": 9.9, "percent_of_heat": 1.7}, {"branch": 3, "at": "q = (1/5, 1/5, 0)", "equivalent_wavevectors": 4, "frequency_cm-1": 72, "speed_km_per_s": 6.6, "lifetime_ps": 2.9, "percent_of_heat": 1.6}], "heat_capacity_weighted_anharmonic_linewidth_percent_of_frequency": 3.9, "cubic_forces_at_classical_thermal_displacements_percent_of_harmonic": 20, "four_phonon_percent_of_heat_carrying_phonons_scattering": 19, "tunnelling_percent_of_conductivity": 27}, "structure": {"cell": {"a": 9.956, "b": 9.116, "c": 5.279, "beta": 104.95}, "sites": [["Ca", "4e", 0, 0.198, 0.25], ["Mn", "4e", 0, 0.5938, 0.25], ["Si", "8f", 0.2123, 0.0923, 0.7621], ["O", "8f", 0.121, 0.4061, 0.1551], ["O", "8f", 0.1363, 0.2437, 0.67], ["O", "8f", 0.1518, 0.0195, 0.0022]], "relaxed_in": "r²SCAN+U (U = 1.7 eV on Mn)", "starting_structure": "a measured one from the Crystallography Open Database"}, "ground_state": {"method": "r²SCAN+U", "program": "dft", "energy_above_hull_meV_per_atom": 0, "magnetic_order": "antiferromagnetic"}, "notes_on_the_results": {"notes": ["The conductivity would be 18% higher without four-phonon scattering, and unchanged in the relaxation-time approximation.", "Our own correction for the longest sound waves, which phono3py's mesh samples poorly, gives 9% of the conductivity.", "Tunnelling isn't calculated again for the mean values without four-phonon scattering, with one isotope of each element and in grains, but is held at 0.83 W/(m K).", "By the fitted force constants, the lowest optical mode at Γ is 98 cm⁻¹, with 62% of its kinetic energy on Ca, 14% on O, 14% on Si and 11% on Mn; and the lowest mode of the waves that double the cell, at q = (1/2, 1/2, 0), is 74 cm⁻¹, with 29% of its kinetic energy on Ca, 28% on O (12% on O1 and 10% on O3), 25% on Mn and 19% on Si.", "A separate calculation of its harmonic spectrum, by frozen waves, found no imaginary mode at its own wavevectors."]}, "run_times": {"this_property": ["Drawing of randomly displaced supercells: 2 s on 4 vCPUs (Intel Xeon).", "r²SCAN+U single point, 74 runs (spin-polarised): from 13 s (60 atoms, 6 k-points) to 50 s (100 atoms, 6 k-points) on 16 vCPUs, summing to 31 min.", "PBEsol+U single point (20 atoms, 40 k-points, spin-polarised): 21 s on 4 vCPUs (AMD EPYC).", "PBEsol+U single point (20 atoms, 180 k-points, spin-polarised): 21 s on 16 vCPUs (AMD EPYC).", "PBEsol+U relaxation (20 atoms, 40 k-points, spin-polarised, 6 steps): 16 s on 16 vCPUs (AMD EPYC).", "PBEsol+U single point with band energies, 2 runs (20 atoms, 180 k-points, spin-polarised): 21 s (bands at 15 k-points) and 40 s (bands at 96 k-points) on 16 vCPUs (AMD EPYC).", "PBEsol+U DFPT permittivity and Born charges with their ground state (20 atoms, 40 k-points, 256-point k-mesh for the field's response in a reduced basis, spin-polarised): 3.3 min on 16 vCPUs (AMD EPYC).", "phono3py and FourPhonon, phonon Boltzmann transport with three-phonon scattering and randomly sampled four-phonon processes, after a fit of force constants to given forces (20 atoms, 350 three-phonon q-points): 4.3 min on 16 vCPUs (AMD EPYC).", "Together these used 11 vCPU-hours."]}}